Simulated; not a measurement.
{"material": "amorphous La₀.₆Y₀.₄O₁.₅ on GaN", "family": "amorphous insulators on GaN and silicon carbide", "design": {"channel": "GaN", "host": "La", "guest": "Y", "share": 0.4, "nitrogen": 0}, "what": "one periodic stack of amorphous La₀.₆Y₀.₄O₁.₅ and GaN(0001), with two interfaces", "formula": "Ga120La24Y16H18N120O69", "method": "Quenched from the melt with the learned potential PET-MAD, and partly relaxed in r²SCAN with the channel's inner planes held. The barriers use this stack's line-up, HSE06 edges for the channel, and dielectric-dependent PBE0 edges for the vibrating glass. The channel is two mirrored halves, whose backs are capped with hydrogen and face each other across a gap.", "check_against_measurements": {"summary": "Barriers for holes were compared with 18 photoemission values from three groups, mostly of simple oxides on GaN. A change of insulator within one group's values was 0.63 eV off, against 1.03 eV for predicting no change, but among the metal oxides alone it was hardly better than predicting no change. Barriers for electrons failed the same check (1.6 eV off, no better than no change), and oxynitrides, the interface's own dipole and the other properties are unchecked.", "properties": {"barrier for holes": {"bar": "missed, with an error in a change of 0.63 eV, where 0.5 was allowed and predicting no change gives 1.03", "least_change_taken_as_resolved": "0.65 eV"}}, "failed": {"barrier for electrons": "an error in a change of 1.63 eV, against a bar of 0.50 and 1.60 for predicting no change"}}, "known_limit": "Against 12 measured cases on GaN and SiC, ten of this method's conduction edges were within about 0.8 eV, as often high as low. MgO's was about 3 eV too low, and that of an oxide of Al and Ti 1.5 eV too high. So a change in the barrier for electrons between insulators was no better than predicting none.", "caveats": ["By our own rule, a cell is partly crystallised if its cations' strongest Bragg peak is over half a perfect crystal's. Glassy ones have 0.15 to 0.4 of it, and some lie between.", "The hybrid's gaps of these glasses can miss those of real films by about 2 eV either way. Silica's is 9.9 eV against a measured 8.9 (Afanas'ev and Stesmans, 2000), and MgO's barriers on GaN are 2.3 eV for holes and 0.1 for electrons, against a measured 1.2 and 2.8 (Supardan and colleagues, 2019)."], "against_photoemission": "This very pair wasn't compared. In the check's La₂O₃ on GaN, the barrier for holes is 0.97 eV below one group's measured value. This design may miss by another amount.", "quench_ps": 13.8, "partly_crystallised": false, "strongest_bragg_peak_of_the_cations": 0.379, "barriers_ev": {"electrons": 1.935, "holes": 0.209}, "r2scan_gap_at_one_k_point_ev": 1.997, "largest_force_left_ev_angstrom": 0.103, "structure_from_learned_potential": {"lattice_angstrom": [[9.567, 5.524, 0.0], [-9.567, 5.524, 0.0], [0.0, 0.0, 48.88]], "sites_fractional": [["Ga", 0.0025, 0.5032, 0.5635], ["Ga", 0.1739, 0.8349, 0.5759], ["Ga", 0.0022, 0.001, 0.5717], ["Ga", 0.1686, 0.3313, 0.5747], ["Ga", 0.3287, 0.6572, 0.576], ["Ga", 0.3343, 0.1682, 0.5661], ["Ga", 0.5024, 0.5015, 0.5747], ["Ga", 0.6616, 0.8344, 0.5766], ["Ga", 0.5047, 0.0099, 0.5746], ["Ga", 0.6764, 0.3374, 0.5743], ["Ga", 0.8422, 0.6723, 0.5756], ["Ga", 0.8334, 0.1684, 0.5766], ["N", 0.1714, 0.6701, 0.5603], ["N", 0.3348, 0.001, 0.5604], ["N", 0.1686, 0.169, 0.5589], ["N", 0.3343, 0.4973, 0.5609], ["N", 0.4935, 0.8332, 0.5625], ["N", 0.506, 0.3347, 0.5613], ["N", 0.6717, 0.6703, 0.5625], ["N", 0.8314, 0.0011, 0.5621], ["N", 0.6725, 0.1705, 0.5606], ["N", 0.8358, 0.506, 0.5594], ["N", 0.0076, 0.8348, 0.5608], ["N", 0.0014, 0.3334, 0.561], ["Ga", 0.1709, 0.6704, 0.5199], ["Ga", 0.3336, 0.9981, 0.5201], ["Ga", 0.1655, 0.167, 0.5193], ["Ga", 0.3336, 0.5001, 0.5212], ["Ga", 0.4994, 0.8331, 0.522], ["Ga", 0.5026, 0.3357, 0.5203], ["Ga", 0.6678, 0.6682, 0.5219], ["Ga", 0.8316, 0.9995, 0.5216], ["Ga", 0.6677, 0.1668, 0.5211], ["Ga", 0.831, 0.5012, 0.5195], ["Ga", 0.0009, 0.8327, 0.5211], ["Ga", 0.9997, 0.3298, 0.5201], ["N", 0.0, 0.5, 0.5078], ["N", 0.1667, 0.8333, 0.5078], ["N", 0.0, 0.0, 0.5078], ["N", 0.1667, 0.3333, 0.5078], ["N", 0.3333, 0.6667, 0.5078], ["N", 0.3333, 0.1667, 0.5078], ["N", 0.5, 0.5, 0.5078], ["N", 0.6667, 0.8333, 0.5078], ["N", 0.5, 0.0, 0.5078], ["N", 0.6667, 0.3333, 0.5078], ["N", 0.8333, 0.6667, 0.5078], ["N", 0.8333, 0.1667, 0.5078], ["Ga", 0.0, 0.5, 0.4677], ["Ga", 0.1667, 0.8333, 0.4677], ["Ga", 0.0, 0.0, 0.4677], ["Ga", 0.1667, 0.3333, 0.4677], ["Ga", 0.3333, 0.6667, 0.4677], ["Ga", 0.3333, 0.1667, 0.4677], ["Ga", 0.5, 0.5, 0.4677], ["Ga", 0.6667, 0.8333, 0.4677], ["Ga", 0.5, 0.0, 0.4677], ["Ga", 0.6667, 0.3333, 0.4677], ["Ga", 0.8333, 0.6667, 0.4677], ["Ga", 0.8333, 0.1667, 0.4677], ["N", 0.1667, 0.6667, 0.4546], ["N", 0.3333, 1.0, 0.4546], ["N", 0.1667, 0.1667, 0.4546], ["N", 0.3333, 0.5, 0.4546], ["N", 0.5, 0.8333, 0.4546], ["N", 0.5, 0.3333, 0.4546], ["N", 0.6667, 0.6667, 0.4546], ["N", 0.8333, 1.0, 0.4546], ["N", 0.6667, 0.1667, 0.4546], ["N", 0.8333, 0.5, 0.4546], ["N", 0.0, 0.8333, 0.4546], ["N", 1.0, 0.3333, 0.4546], ["Ga", 0.1667, 0.6667, 0.4146], ["Ga", 0.3333, 1.0, 0.4146], ["Ga", 0.1667, 0.1667, 0.4146], ["Ga", 0.3333, 0.5, 0.4146], ["Ga", 0.5, 0.8333, 0.4146], ["Ga", 0.5, 0.3333, 0.4146], ["Ga", 0.6667, 0.6667, 0.4146], ["Ga", 0.8333, 1.0, 0.4146], ["Ga", 0.6667, 0.1667, 0.4146], ["Ga", 0.8333, 0.5, 0.4146], ["Ga", 0.0, 0.8333, 0.4146], ["Ga", 1.0, 0.3333, 0.4146], ["N", 0.0, 0.5, 0.4015], ["N", 0.1667, 0.8333, 0.4015], ["N", 0.0, 0.0, 0.4015], ["N", 0.1667, 0.3333, 0.4015], ["N", 0.3333, 0.6667, 0.4015], ["N", 0.3333, 0.1667, 0.4015], ["N", 0.5, 0.5, 0.4015], ["N", 0.6667, 0.8333, 0.4015], ["N", 0.5, 0.0, 0.4015], ["N", 0.6667, 0.3333, 0.4015], ["N", 0.8333, 0.6667, 0.4015], ["N", 0.8333, 0.1667, 0.4015], ["Ga", 0.0, 0.5, 0.3615], ["Ga", 0.1667, 0.8333, 0.3615], ["Ga", 0.0, 0.0, 0.3615], ["Ga", 0.1667, 0.3333, 0.3615], ["Ga", 0.3333, 0.6667, 0.3615], ["Ga", 0.3333, 0.1667, 0.3615], ["Ga", 0.5, 0.5, 0.3615], ["Ga", 0.6667, 0.8333, 0.3615], ["Ga", 0.5, 0.0, 0.3615], ["Ga", 0.6667, 0.3333, 0.3615], ["Ga", 0.8333, 0.6667, 0.3615], ["Ga", 0.8333, 0.1667, 0.3615], ["N", 0.1667, 0.6667, 0.3484], ["N", 0.3333, 1.0, 0.3484], ["N", 0.1667, 0.1667, 0.3484], ["N", 0.3333, 0.5, 0.3484], ["N", 0.5, 0.8333, 0.3484], ["N", 0.5, 0.3333, 0.3484], ["N", 0.6667, 0.6667, 0.3484], ["N", 0.8333, 1.0, 0.3484], ["N", 0.6667, 0.1667, 0.3484], ["N", 0.8333, 0.5, 0.3484], ["N", 0.0, 0.8333, 0.3484], ["N", 1.0, 0.3333, 0.3484], ["H", 0.3333, 1.0, 0.3275], ["H", 0.1667, 0.1667, 0.3275], ["H", 0.3333, 0.5, 0.3275], ["H", 0.5, 0.8333, 0.3275], ["H", 0.6667, 0.6667, 0.3275], ["H", 0.6667, 0.1667, 0.3275], ["H", 0.8333, 0.5, 0.3275], ["H", 0.0, 0.8333, 0.3275], ["H", 1.0, 0.3333, 0.3275], ["Ga", 0.0058, 0.4913, 0.0016], ["Ga", 0.1612, 0.8232, 0.9986], ["Ga", 0.9974, 0.9959, 0.0017], ["Ga", 0.1683, 0.3182, 0.9994], ["Ga", 0.3337, 0.659, 0.9975], ["Ga", 0.3527, 0.1702, 0.0027], ["Ga", 0.4991, 0.4975, 0.0087], ["Ga", 0.6658, 0.8304, 0.9958], ["Ga", 0.499, 0.9919, 0.9996], ["Ga", 0.6749, 0.3468, 0.9974], ["Ga", 0.8354, 0.6645, 0.0085], ["Ga", 0.8283, 0.1651, 0.9963], ["N", 0.1705, 0.6631, 0.0127], ["N", 0.3301, 0.99, 0.0129], ["N", 0.174, 0.1575, 0.0138], ["N", 0.33, 0.4931, 0.0134], ["N", 0.5004, 0.8243, 0.0122], ["N", 0.512, 0.3397, 0.0156], ["N", 0.668, 0.6664, 0.0133], ["N", 0.8282, 0.9973, 0.0119], ["N", 0.6644, 0.1708, 0.0113], ["N", 0.8412, 0.5005, 0.0143], ["N", 0.0013, 0.8304, 0.0145], ["N", 0.0009, 0.3212, 0.0129], ["Ga", 0.1678, 0.6669, 0.0527], ["Ga", 0.3329, 0.9976, 0.0529], ["Ga", 0.1677, 0.166, 0.0534], ["Ga", 0.3299, 0.4995, 0.0539], ["Ga", 0.5, 0.8319, 0.0522], ["Ga", 0.5017, 0.3321, 0.0551], ["Ga", 0.6671, 0.6695, 0.0547], ["Ga", 0.8316, 0.0004, 0.0521], ["Ga", 0.6668, 0.1671, 0.0518], ["Ga", 0.8338, 0.4972, 0.0543], ["Ga", 0.0032, 0.8355, 0.0545], ["Ga", 0.9993, 0.33, 0.0527], ["N", 0.0, 0.5, 0.0662], ["N", 0.1667, 0.8333, 0.0662], ["N", 0.0, 0.0, 0.0662], ["N", 0.1667, 0.3333, 0.0662], ["N", 0.3333, 0.6667, 0.0662], ["N", 0.3333, 0.1667, 0.0662], ["N", 0.5, 0.5, 0.0662], ["N", 0.6667, 0.8333, 0.0662], ["N", 0.5, 0.0, 0.0662], ["N", 0.6667, 0.3333, 0.0662], ["N", 0.8333, 0.6667, 0.0662], ["N", 0.8333, 0.1667, 0.0662], ["Ga", 0.0, 0.5, 0.1063], ["Ga", 0.1667, 0.8333, 0.1063], ["Ga", 0.0, 0.0, 0.1063], ["Ga", 0.1667, 0.3333, 0.1063], ["Ga", 0.3333, 0.6667, 0.1063], ["Ga", 0.3333, 0.1667, 0.1063], ["Ga", 0.5, 0.5, 0.1063], ["Ga", 0.6667, 0.8333, 0.1063], ["Ga", 0.5, 0.0, 0.1063], ["Ga", 0.6667, 0.3333, 0.1063], ["Ga", 0.8333, 0.6667, 0.1063], ["Ga", 0.8333, 0.1667, 0.1063], ["N", 0.1667, 0.6667, 0.1194], ["N", 0.3333, 1.0, 0.1194], ["N", 0.1667, 0.1667, 0.1194], ["N", 0.3333, 0.5, 0.1194], ["N", 0.5, 0.8333, 0.1194], ["N", 0.5, 0.3333, 0.1194], ["N", 0.6667, 0.6667, 0.1194], ["N", 0.8333, 1.0, 0.1194], ["N", 0.6667, 0.1667, 0.1194], ["N", 0.8333, 0.5, 0.1194], ["N", 0.0, 0.8333, 0.1194], ["N", 1.0, 0.3333, 0.1194], ["Ga", 0.1667, 0.6667, 0.1594], ["Ga", 0.3333, 1.0, 0.1594], ["Ga", 0.1667, 0.1667, 0.1594], ["Ga", 0.3333, 0.5, 0.1594], ["Ga", 0.5, 0.8333, 0.1594], ["Ga", 0.5, 0.3333, 0.1594], ["Ga", 0.6667, 0.6667, 0.1594], ["Ga", 0.8333, 1.0, 0.1594], ["Ga", 0.6667, 0.1667, 0.1594], ["Ga", 0.8333, 0.5, 0.1594], ["Ga", 0.0, 0.8333, 0.1594], ["Ga", 1.0, 0.3333, 0.1594], ["N", 0.0, 0.5, 0.1725], ["N", 0.1667, 0.8333, 0.1725], ["N", 0.0, 0.0, 0.1725], ["N", 0.1667, 0.3333, 0.1725], ["N", 0.3333, 0.6667, 0.1725], ["N", 0.3333, 0.1667, 0.1725], ["N", 0.5, 0.5, 0.1725], ["N", 0.6667, 0.8333, 0.1725], ["N", 0.5, 0.0, 0.1725], ["N", 0.6667, 0.3333, 0.1725], ["N", 0.8333, 0.6667, 0.1725], ["N", 0.8333, 0.1667, 0.1725], ["Ga", 0.0, 0.5, 0.2125], ["Ga", 0.1667, 0.8333, 0.2125], ["Ga", 0.0, 0.0, 0.2125], ["Ga", 0.1667, 0.3333, 0.2125], ["Ga", 0.3333, 0.6667, 0.2125], ["Ga", 0.3333, 0.1667, 0.2125], ["Ga", 0.5, 0.5, 0.2125], ["Ga", 0.6667, 0.8333, 0.2125], ["Ga", 0.5, 0.0, 0.2125], ["Ga", 0.6667, 0.3333, 0.2125], ["Ga", 0.8333, 0.6667, 0.2125], ["Ga", 0.8333, 0.1667, 0.2125], ["N", 0.1667, 0.6667, 0.2256], ["N", 0.3333, 1.0, 0.2256], ["N", 0.1667, 0.1667, 0.2256], ["N", 0.3333, 0.5, 0.2256], ["N", 0.5, 0.8333, 0.2256], ["N", 0.5, 0.3333, 0.2256], ["N", 0.6667, 0.6667, 0.2256], ["N", 0.8333, 1.0, 0.2256], ["N", 0.6667, 0.1667, 0.2256], ["N", 0.8333, 0.5, 0.2256], ["N", 0.0, 0.8333, 0.2256], ["N", 1.0, 0.3333, 0.2256], ["H", 0.3333, 1.0, 0.2465], ["H", 0.1667, 0.1667, 0.2465], ["H", 0.3333, 0.5, 0.2465], ["H", 0.5, 0.8333, 0.2465], ["H", 0.6667, 0.6667, 0.2465], ["H", 0.6667, 0.1667, 0.2465], ["H", 0.8333, 0.5, 0.2465], ["H", 0.0, 0.8333, 0.2465], ["H", 1.0, 0.3333, 0.2465], ["La", 0.6415, 0.0099, 0.7014], ["Y", 0.9664, 0.1198, 0.6393], ["O", 0.4166, 0.08, 0.824], ["Y", 0.445, 0.0815, 0.8757], ["O", 0.712, 0.4081, 0.961], ["La", 0.6793, 0.6686, 0.6389], ["O", 0.3255, 0.624, 0.9604], ["O", 0.662, 0.794, 0.9592], ["O", 0.7178, 0.2834, 0.794], ["La", 0.0382, 0.3004, 0.7037], ["O", 0.1102, 0.5919, 0.9147], ["O", 0.9604, 0.4094, 0.8481], ["Y", 0.1181, 0.4075, 0.9382], ["O", 0.4588, 0.3673, 0.7833], ["O", 0.8569, 0.096, 0.6827], ["O", 0.2012, 0.8346, 0.6132], ["O", 0.8458, 0.093, 0.8068], ["O", 0.0765, 0.0163, 0.9091], ["O", 0.3866, 0.0415, 0.919], ["O", 0.4437, 0.32, 0.6624], ["O", 0.2836, 0.4374, 0.9079], ["Y", 0.8641, 0.3593, 0.757], ["O", 0.6251, 0.8237, 0.6134], ["O", 0.0036, 0.5074, 0.788], ["La", 0.3533, 0.2583, 0.8263], ["O", 0.2584, 0.8621, 0.8702], ["Y", 0.645, 0.4546, 0.8826], ["O", 0.2674, 0.5112, 0.7918], ["O", 0.4927, 0.9722, 0.9628], ["O", 0.2922, 0.6199, 0.6131], ["La", 0.2652, 0.3332, 0.7585], ["Y", 0.5901, 0.1819, 0.9434], ["La", 0.5232, 0.609, 0.7085], ["O", 0.0082, 0.7876, 0.7138], ["La", 0.823, 0.2094, 0.878], ["O", 0.5975, 0.6237, 0.8891], ["Y", 0.5968, 0.809, 0.8683], ["O", 0.8739, 0.6849, 0.613], ["O", 0.1621, 0.1909, 0.7968], ["La", 0.9265, 0.9274, 0.821], ["O", 0.7147, 0.4172, 0.7357], ["La", 0.5364, 0.2403, 0.7617], ["O", 0.435, 0.7374, 0.9029], ["La", 0.2692, 0.8416, 0.8202], ["O", 0.3842, 0.7025, 0.8409], ["O", 0.0001, 0.242, 0.9071], ["La", 0.8575, 0.0341, 0.7579], ["O", 0.3177, 0.1302, 0.741], ["La", 0.5822, 0.2375, 0.6441], ["O", 0.9895, 0.9723, 0.9651], ["La", 0.2008, 0.6293, 0.7571], ["O", 0.5086, 0.0479, 0.6112], ["La", 0.4947, 0.5992, 0.9298], ["O", 0.1262, 0.8009, 0.9606], ["O", 0.4922, 0.0275, 0.6706], ["O", 0.8588, 0.8796, 0.6513], ["O", 0.9365, 0.893, 0.7759], ["La", 0.0403, 0.8265, 0.8787], ["La", 0.2267, 0.5589, 0.8741], ["Y", 0.6336, 0.0725, 0.8131], ["La", 0.2934, 0.163, 0.6932], ["O", 0.1507, 0.3017, 0.6111], ["O", 0.012, 0.4934, 0.7233], ["La", 0.2092, 0.0674, 0.9465], ["Y", 0.8944, 0.8943, 0.6953], ["O", 0.1851, 0.2892, 0.9632], ["Y", 0.4825, 0.6872, 0.8034], ["O", 0.8525, 0.1968, 0.6142], ["O", 0.7994, 0.1547, 0.9589], ["O", 0.2759, 0.3568, 0.7068], ["Y", 0.8661, 0.5051, 0.8228], ["O", 0.4246, 0.2008, 0.9675], ["O", 0.6085, 0.036, 0.8567], ["O", 0.4026, 0.2591, 0.8758], ["O", 0.4752, 0.6735, 0.6667], ["O", 0.2052, 0.3558, 0.8498], ["O", 0.7144, 0.1393, 0.7405], ["O", 0.8232, 0.4131, 0.6669], ["Y", 0.0488, 0.8771, 0.6333], ["O", 0.7356, 0.6481, 0.6873], ["Y", 0.858, 0.5538, 0.7037], ["O", 0.2028, 0.8256, 0.7732], ["La", 0.8489, 0.9997, 0.9335], ["O", 0.484, 0.8762, 0.7938], ["O", 0.0193, 0.2845, 0.7568], ["La", 0.9508, 0.4301, 0.6304], ["O", 0.6674, 0.4352, 0.8416], ["O", 0.8561, 0.6134, 0.9017], ["O", 0.7298, 0.3694, 0.61], ["O", 0.112, 0.0448, 0.8522], ["La", 0.0608, 0.3312, 0.8114], ["La", 0.4348, 0.8398, 0.6343], ["O", 0.0706, 0.3518, 0.6584], ["Y", 0.1782, 0.2183, 0.8846], ["O", 0.0322, 0.0162, 0.6081], ["La", 0.3216, 0.809, 0.9326], ["O", 0.3927, 0.6088, 0.7436], ["O", 0.0325, 0.0659, 0.7262], ["O", 0.0005, 0.4703, 0.9649], ["O", 0.113, 0.0518, 0.6654], ["O", 0.6574, 0.2523, 0.8997], ["O", 0.4969, 0.4892, 0.6117], ["La", 0.3151, 0.4421, 0.6417], ["O", 0.7794, 0.9762, 0.8887], ["Y", 0.108, 0.9254, 0.7495], ["Y", 0.9384, 0.5886, 0.9399], ["O", 0.995, 0.7361, 0.8336], ["O", 0.6775, 0.786, 0.8277], ["O", 0.7042, 0.8561, 0.7204]]}, "structure_after_r2scan": {"lattice_angstrom": [[9.567, 5.524, 0.0], [-9.567, 5.524, 0.0], [0.0, 0.0, 48.88]], "sites_fractional": [["Ga", 0.0024, 0.503, 0.5643], ["Ga", 0.1693, 0.8358, 0.5763], ["Ga", 0.9992, 0.0018, 0.5719], ["Ga", 0.1681, 0.3327, 0.5753], ["Ga", 0.3288, 0.6614, 0.5757], ["Ga", 0.3318, 0.1676, 0.5669], ["Ga", 0.4992, 0.5017, 0.5759], ["Ga", 0.6588, 0.8373, 0.5766], ["Ga", 0.5019, 0.0122, 0.5742], ["Ga", 0.6706, 0.3358, 0.5742], ["Ga", 0.8381, 0.6722, 0.5768], ["Ga", 0.8325, 0.1718, 0.5759], ["N", 0.169, 0.6715, 0.5604], ["N", 0.3305, 0.0003, 0.5599], ["N", 0.1668, 0.1695, 0.5591], ["N", 0.3331, 0.4995, 0.561], ["N", 0.4922, 0.8363, 0.5618], ["N", 0.5022, 0.3355, 0.5612], ["N", 0.6687, 0.671, 0.5629], ["N", 0.8292, 0.0027, 0.5618], ["N", 0.6704, 0.1719, 0.5602], ["N", 0.8349, 0.5059, 0.5603], ["N", 0.0029, 0.8343, 0.5611], ["N", 0.0022, 0.3344, 0.5604], ["Ga", 0.1705, 0.6705, 0.5203], ["Ga", 0.3329, 0.9982, 0.5203], ["Ga", 0.1655, 0.1672, 0.5197], ["Ga", 0.3335, 0.5001, 0.5216], ["Ga", 0.4992, 0.8336, 0.522], ["Ga", 0.5018, 0.3357, 0.5207], ["Ga", 0.6674, 0.6682, 0.5225], ["Ga", 0.8311, 0.9997, 0.5218], ["Ga", 0.6674, 0.1669, 0.521], ["Ga", 0.8312, 0.5015, 0.5202], ["Ga", 0.0003, 0.8325, 0.5215], ["Ga", 0.0001, 0.3303, 0.5203], ["N", 0.0, 0.5, 0.5078], ["N", 0.1667, 0.8333, 0.5078], ["N", 0.0, 0.0, 0.5078], ["N", 0.1667, 0.3333, 0.5078], ["N", 0.3333, 0.6667, 0.5078], ["N", 0.3333, 0.1667, 0.5078], ["N", 0.5, 0.5, 0.5078], ["N", 0.6667, 0.8333, 0.5078], ["N", 0.5, 0.0, 0.5078], ["N", 0.6667, 0.3333, 0.5078], ["N", 0.8333, 0.6667, 0.5078], ["N", 0.8333, 0.1667, 0.5078], ["Ga", 0.0, 0.5, 0.4677], ["Ga", 0.1667, 0.8333, 0.4677], ["Ga", 0.0, 0.0, 0.4677], ["Ga", 0.1667, 0.3333, 0.4677], ["Ga", 0.3333, 0.6667, 0.4677], ["Ga", 0.3333, 0.1667, 0.4677], ["Ga", 0.5, 0.5, 0.4677], ["Ga", 0.6667, 0.8333, 0.4677], ["Ga", 0.5, 0.0, 0.4677], ["Ga", 0.6667, 0.3333, 0.4677], ["Ga", 0.8333, 0.6667, 0.4677], ["Ga", 0.8333, 0.1667, 0.4677], ["N", 0.1667, 0.6667, 0.4546], ["N", 0.3333, 1.0, 0.4546], ["N", 0.1667, 0.1667, 0.4546], ["N", 0.3333, 0.5, 0.4546], ["N", 0.5, 0.8333, 0.4546], ["N", 0.5, 0.3333, 0.4546], ["N", 0.6667, 0.6667, 0.4546], ["N", 0.8333, 1.0, 0.4546], ["N", 0.6667, 0.1667, 0.4546], ["N", 0.8333, 0.5, 0.4546], ["N", 0.0, 0.8333, 0.4546], ["N", 1.0, 0.3333, 0.4546], ["Ga", 0.1667, 0.6667, 0.4146], ["Ga", 0.3333, 1.0, 0.4146], ["Ga", 0.1667, 0.1667, 0.4146], ["Ga", 0.3333, 0.5, 0.4146], ["Ga", 0.5, 0.8333, 0.4146], ["Ga", 0.5, 0.3333, 0.4146], ["Ga", 0.6667, 0.6667, 0.4146], ["Ga", 0.8333, 1.0, 0.4146], ["Ga", 0.6667, 0.1667, 0.4146], ["Ga", 0.8333, 0.5, 0.4146], ["Ga", 0.0, 0.8333, 0.4146], ["Ga", 1.0, 0.3333, 0.4146], ["N", 0.0, 0.5, 0.4015], ["N", 0.1667, 0.8333, 0.4015], ["N", 0.0, 0.0, 0.4015], ["N", 0.1667, 0.3333, 0.4015], ["N", 0.3333, 0.6667, 0.4015], ["N", 0.3333, 0.1667, 0.4015], ["N", 0.5, 0.5, 0.4015], ["N", 0.6667, 0.8333, 0.4015], ["N", 0.5, 0.0, 0.4015], ["N", 0.6667, 0.3333, 0.4015], ["N", 0.8333, 0.6667, 0.4015], ["N", 0.8333, 0.1667, 0.4015], ["Ga", 0.0, 0.5, 0.3615], ["Ga", 0.1667, 0.8333, 0.3615], ["Ga", 0.0, 0.0, 0.3615], ["Ga", 0.1667, 0.3333, 0.3615], ["Ga", 0.3333, 0.6667, 0.3615], ["Ga", 0.3333, 0.1667, 0.3615], ["Ga", 0.5, 0.5, 0.3615], ["Ga", 0.6667, 0.8333, 0.3615], ["Ga", 0.5, 0.0, 0.3615], ["Ga", 0.6667, 0.3333, 0.3615], ["Ga", 0.8333, 0.6667, 0.3615], ["Ga", 0.8333, 0.1667, 0.3615], ["N", 0.1667, 0.6667, 0.3484], ["N", 0.3333, 1.0, 0.3484], ["N", 0.1667, 0.1667, 0.3484], ["N", 0.3333, 0.5, 0.3484], ["N", 0.5, 0.8333, 0.3484], ["N", 0.5, 0.3333, 0.3484], ["N", 0.6667, 0.6667, 0.3484], ["N", 0.8333, 1.0, 0.3484], ["N", 0.6667, 0.1667, 0.3484], ["N", 0.8333, 0.5, 0.3484], ["N", 0.0, 0.8333, 0.3484], ["N", 1.0, 0.3333, 0.3484], ["H", 0.3333, 1.0, 0.3275], ["H", 0.1667, 0.1667, 0.3275], ["H", 0.3333, 0.5, 0.3275], ["H", 0.5, 0.8333, 0.3275], ["H", 0.6667, 0.6667, 0.3275], ["H", 0.6667, 0.1667, 0.3275], ["H", 0.8333, 0.5, 0.3275], ["H", 0.0, 0.8333, 0.3275], ["H", 1.0, 0.3333, 0.3275], ["Ga", 0.003, 0.495, 0.0014], ["Ga", 0.1573, 0.8256, 0.9985], ["Ga", 0.9908, 0.9959, 0.0015], ["Ga", 0.1652, 0.3214, 0.9987], ["Ga", 0.3302, 0.6621, 0.9974], ["Ga", 0.3455, 0.1698, 0.0022], ["Ga", 0.4982, 0.4971, 0.0073], ["Ga", 0.6618, 0.8297, 0.9956], ["Ga", 0.4975, 0.994, 0.9985], ["Ga", 0.6741, 0.3461, 0.9977], ["Ga", 0.8338, 0.6664, 0.0081], ["Ga", 0.8289, 0.1669, 0.9964], ["N", 0.1678, 0.666, 0.0129], ["N", 0.3287, 0.9922, 0.0126], ["N", 0.1691, 0.1593, 0.0134], ["N", 0.3298, 0.4952, 0.0127], ["N", 0.4976, 0.8269, 0.012], ["N", 0.5085, 0.3378, 0.0152], ["N", 0.6657, 0.6668, 0.0133], ["N", 0.8232, 0.9972, 0.0124], ["N", 0.6634, 0.1708, 0.0112], ["N", 0.8378, 0.5016, 0.0145], ["N", 0.9988, 0.8328, 0.0147], ["N", 0.0002, 0.3255, 0.013], ["Ga", 0.1675, 0.6674, 0.0525], ["Ga", 0.3329, 0.9978, 0.0524], ["Ga", 0.1669, 0.1661, 0.0529], ["Ga", 0.33, 0.4996, 0.0532], ["Ga", 0.4997, 0.8326, 0.0518], ["Ga", 0.5016, 0.3323, 0.0545], ["Ga", 0.6665, 0.6692, 0.0543], ["Ga", 0.8307, 0.0003, 0.0521], ["Ga", 0.6665, 0.1669, 0.0515], ["Ga", 0.8336, 0.4977, 0.0542], ["Ga", 0.0028, 0.8357, 0.0543], ["Ga", 0.9992, 0.3305, 0.0525], ["N", 0.0, 0.5, 0.0662], ["N", 0.1667, 0.8333, 0.0662], ["N", 0.0, 0.0, 0.0662], ["N", 0.1667, 0.3333, 0.0662], ["N", 0.3333, 0.6667, 0.0662], ["N", 0.3333, 0.1667, 0.0662], ["N", 0.5, 0.5, 0.0662], ["N", 0.6667, 0.8333, 0.0662], ["N", 0.5, 0.0, 0.0662], ["N", 0.6667, 0.3333, 0.0662], ["N", 0.8333, 0.6667, 0.0662], ["N", 0.8333, 0.1667, 0.0662], ["Ga", 0.0, 0.5, 0.1063], ["Ga", 0.1667, 0.8333, 0.1063], ["Ga", 0.0, 0.0, 0.1063], ["Ga", 0.1667, 0.3333, 0.1063], ["Ga", 0.3333, 0.6667, 0.1063], ["Ga", 0.3333, 0.1667, 0.1063], ["Ga", 0.5, 0.5, 0.1063], ["Ga", 0.6667, 0.8333, 0.1063], ["Ga", 0.5, 0.0, 0.1063], ["Ga", 0.6667, 0.3333, 0.1063], ["Ga", 0.8333, 0.6667, 0.1063], ["Ga", 0.8333, 0.1667, 0.1063], ["N", 0.1667, 0.6667, 0.1194], ["N", 0.3333, 1.0, 0.1194], ["N", 0.1667, 0.1667, 0.1194], ["N", 0.3333, 0.5, 0.1194], ["N", 0.5, 0.8333, 0.1194], ["N", 0.5, 0.3333, 0.1194], ["N", 0.6667, 0.6667, 0.1194], ["N", 0.8333, 1.0, 0.1194], ["N", 0.6667, 0.1667, 0.1194], ["N", 0.8333, 0.5, 0.1194], ["N", 0.0, 0.8333, 0.1194], ["N", 1.0, 0.3333, 0.1194], ["Ga", 0.1667, 0.6667, 0.1594], ["Ga", 0.3333, 1.0, 0.1594], ["Ga", 0.1667, 0.1667, 0.1594], ["Ga", 0.3333, 0.5, 0.1594], ["Ga", 0.5, 0.8333, 0.1594], ["Ga", 0.5, 0.3333, 0.1594], ["Ga", 0.6667, 0.6667, 0.1594], ["Ga", 0.8333, 1.0, 0.1594], ["Ga", 0.6667, 0.1667, 0.1594], ["Ga", 0.8333, 0.5, 0.1594], ["Ga", 0.0, 0.8333, 0.1594], ["Ga", 1.0, 0.3333, 0.1594], ["N", 0.0, 0.5, 0.1725], ["N", 0.1667, 0.8333, 0.1725], ["N", 0.0, 0.0, 0.1725], ["N", 0.1667, 0.3333, 0.1725], ["N", 0.3333, 0.6667, 0.1725], ["N", 0.3333, 0.1667, 0.1725], ["N", 0.5, 0.5, 0.1725], ["N", 0.6667, 0.8333, 0.1725], ["N", 0.5, 0.0, 0.1725], ["N", 0.6667, 0.3333, 0.1725], ["N", 0.8333, 0.6667, 0.1725], ["N", 0.8333, 0.1667, 0.1725], ["Ga", 0.0, 0.5, 0.2125], ["Ga", 0.1667, 0.8333, 0.2125], ["Ga", 0.0, 0.0, 0.2125], ["Ga", 0.1667, 0.3333, 0.2125], ["Ga", 0.3333, 0.6667, 0.2125], ["Ga", 0.3333, 0.1667, 0.2125], ["Ga", 0.5, 0.5, 0.2125], ["Ga", 0.6667, 0.8333, 0.2125], ["Ga", 0.5, 0.0, 0.2125], ["Ga", 0.6667, 0.3333, 0.2125], ["Ga", 0.8333, 0.6667, 0.2125], ["Ga", 0.8333, 0.1667, 0.2125], ["N", 0.1667, 0.6667, 0.2256], ["N", 0.3333, 1.0, 0.2256], ["N", 0.1667, 0.1667, 0.2256], ["N", 0.3333, 0.5, 0.2256], ["N", 0.5, 0.8333, 0.2256], ["N", 0.5, 0.3333, 0.2256], ["N", 0.6667, 0.6667, 0.2256], ["N", 0.8333, 1.0, 0.2256], ["N", 0.6667, 0.1667, 0.2256], ["N", 0.8333, 0.5, 0.2256], ["N", 0.0, 0.8333, 0.2256], ["N", 1.0, 0.3333, 0.2256], ["H", 0.3333, 1.0, 0.2465], ["H", 0.1667, 0.1667, 0.2465], ["H", 0.3333, 0.5, 0.2465], ["H", 0.5, 0.8333, 0.2465], ["H", 0.6667, 0.6667, 0.2465], ["H", 0.6667, 0.1667, 0.2465], ["H", 0.8333, 0.5, 0.2465], ["H", 0.0, 0.8333, 0.2465], ["H", 1.0, 0.3333, 0.2465], ["La", 0.6278, 0.0332, 0.6982], ["Y", 0.9616, 0.1336, 0.6384], ["O", 0.3816, 0.0836, 0.8243], ["Y", 0.4095, 0.082, 0.8746], ["O", 0.6963, 0.4022, 0.9614], ["La", 0.6645, 0.6801, 0.6401], ["O", 0.3095, 0.6328, 0.9604], ["O", 0.6458, 0.7864, 0.9593], ["O", 0.6884, 0.288, 0.7926], ["La", 0.0097, 0.3193, 0.7029], ["O", 0.0794, 0.5894, 0.9148], ["O", 0.9279, 0.4132, 0.8479], ["Y", 0.0784, 0.393, 0.9377], ["O", 0.4314, 0.3899, 0.7853], ["O", 0.844, 0.1105, 0.6797], ["O", 0.1881, 0.8382, 0.6136], ["O", 0.809, 0.0967, 0.805], ["O", 0.041, 0.0148, 0.909], ["O", 0.3567, 0.0408, 0.9189], ["O", 0.4225, 0.3424, 0.6644], ["O", 0.2466, 0.4332, 0.9073], ["Y", 0.8392, 0.3763, 0.7565], ["O", 0.6168, 0.8328, 0.6128], ["O", 0.9744, 0.5194, 0.7885], ["La", 0.3171, 0.2626, 0.8262], ["O", 0.2218, 0.8638, 0.8698], ["Y", 0.6113, 0.4541, 0.8824], ["O", 0.2285, 0.5141, 0.7914], ["O", 0.4876, 0.9811, 0.9615], ["O", 0.2922, 0.6325, 0.6124], ["La", 0.2369, 0.3483, 0.7589], ["Y", 0.5585, 0.1847, 0.942], ["La", 0.5063, 0.6377, 0.7107], ["O", 0.9881, 0.8063, 0.7132], ["La", 0.785, 0.2068, 0.8769], ["O", 0.564, 0.6243, 0.887], ["Y", 0.5576, 0.8073, 0.8663], ["O", 0.8646, 0.6842, 0.6143], ["O", 0.129, 0.194, 0.795], ["La", 0.887, 0.9234, 0.8192], ["O", 0.695, 0.445, 0.7371], ["La", 0.5143, 0.2717, 0.7629], ["O", 0.3991, 0.7359, 0.9012], ["La", 0.2356, 0.8426, 0.8202], ["O", 0.3469, 0.7022, 0.8397], ["O", 0.9646, 0.2386, 0.9052], ["La", 0.8376, 0.0539, 0.7568], ["O", 0.298, 0.1472, 0.7415], ["La", 0.5435, 0.2508, 0.6434], ["O", 0.9689, 0.9697, 0.9652], ["La", 0.1739, 0.6407, 0.7577], ["O", 0.4942, 0.0571, 0.6098], ["La", 0.4605, 0.6006, 0.9279], ["O", 0.1099, 0.8037, 0.9612], ["O", 0.4684, 0.0435, 0.6686], ["O", 0.8483, 0.8884, 0.6506], ["O", 0.9057, 0.902, 0.7735], ["La", 0.0023, 0.8248, 0.8782], ["La", 0.1901, 0.5569, 0.8734], ["Y", 0.5954, 0.0733, 0.812], ["La", 0.2633, 0.1866, 0.6954], ["O", 0.1555, 0.3038, 0.6115], ["O", 0.9882, 0.5131, 0.7228], ["La", 0.1845, 0.0727, 0.9454], ["Y", 0.8771, 0.913, 0.6947], ["O", 0.1705, 0.2941, 0.9622], ["Y", 0.4476, 0.6883, 0.8002], ["O", 0.852, 0.2112, 0.6124], ["O", 0.8171, 0.1658, 0.9592], ["O", 0.2526, 0.3904, 0.7069], ["Y", 0.8342, 0.5096, 0.8227], ["O", 0.4003, 0.2027, 0.9664], ["O", 0.5714, 0.0363, 0.8555], ["O", 0.3654, 0.2579, 0.8757], ["O", 0.4612, 0.6987, 0.667], ["O", 0.1694, 0.3537, 0.8489], ["O", 0.7137, 0.1689, 0.7352], ["O", 0.7919, 0.4238, 0.6678], ["Y", 0.0374, 0.8829, 0.6348], ["O", 0.7125, 0.6673, 0.6884], ["Y", 0.8342, 0.5731, 0.7046], ["O", 0.1673, 0.8311, 0.7727], ["La", 0.8234, 0.9934, 0.9321], ["O", 0.4432, 0.879, 0.7933], ["O", 0.9974, 0.3059, 0.7563], ["La", 0.9192, 0.4411, 0.6319], ["O", 0.6354, 0.4297, 0.8419], ["O", 0.8212, 0.6106, 0.9025], ["O", 0.7063, 0.3693, 0.6102], ["O", 0.0651, 0.0415, 0.8517], ["La", 0.024, 0.3338, 0.8112], ["La", 0.4215, 0.8525, 0.6342], ["O", 0.0565, 0.3702, 0.657], ["Y", 0.1397, 0.2153, 0.8835], ["O", 0.0225, 0.0183, 0.6081], ["La", 0.2952, 0.8093, 0.9323], ["O", 0.395, 0.6423, 0.7493], ["O", 0.0209, 0.0909, 0.7245], ["O", 0.9858, 0.4792, 0.9652], ["O", 0.1, 0.0619, 0.6646], ["O", 0.6226, 0.2539, 0.8988], ["O", 0.4899, 0.4887, 0.6127], ["La", 0.3005, 0.4589, 0.6431], ["O", 0.7353, 0.9729, 0.8887], ["Y", 0.0859, 0.9415, 0.7496], ["Y", 0.9136, 0.5889, 0.9396], ["O", 0.954, 0.7377, 0.8334], ["O", 0.6397, 0.7895, 0.8256], ["O", 0.6867, 0.881, 0.7192]]}, "definitions": "The barrier for holes is the channel's valence edge less the insulator's, and that for electrons is the insulator's conduction edge less the channel's. By our own rule, the glass's valence edge passes over one filled level for every 20 anions, which in oxides usually puts it 0.2 to 0.7 eV under the highest, and with nitrogen can put it further. Its conduction edge passes over up to as many empty levels that are spread over fewer than ten atoms.", "run_times": ["r²SCAN and HSE06 on the channel's crystal (4 atoms): 11 s on 16 vCPUs (Intel Xeon).", "melt, quench and vibrations of the glass with PET-MAD, 6 runs (95 atoms): 1,026 to 1,241 s each on 4 vCPUs (AMD EPYC, Intel Xeon).", "r²SCAN relaxation of the glass in the DFT code, 6 runs (95 atoms): 117 to 526 s each on 16 vCPUs (AMD EPYC).", "levels of the glass in the DFT code, once with HSE06 and twice with dielectric-dependent PBE0, 6 runs (95 atoms): 269 to 451 s each on 16 vCPUs (AMD EPYC).", "melt and quench of the insulator on the channel with PET-MAD, 10 runs (277 atoms): 645 to 2,089 s each on 16 vCPUs (AMD EPYC, Intel Xeon).", "r²SCAN relaxation of the stack in the DFT code, 10 runs (367 atoms): 422 to 1,436 s each on 16 vCPUs (AMD EPYC, Intel Xeon)."]}